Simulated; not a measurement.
{"formula": "Li2SbSe3", "space_group": "C2/m", "property": "band gap", "method": {"name": "HSE06, without phonons or spin–orbit coupling, but for the values that name the coupling", "program": "dft", "known_error": "In our tests HSE06 closed several narrow gaps, of up to 0.3 eV, and an optical one of 0.75 eV. A zero can also be false where the real crystal has a lower symmetry."}, "notes": ["The calculation keeps the crystal's symmetry, so it could miss a gap that needs orbitals or charges to order, or atoms to pair."], "structure": {"cell": {"a": 6.754, "b": 11.72, "c": 6.865, "beta": 109.16}, "sites": [["Li", "2a", 0, 0, 0], ["Li", "2d", 0, 0.5, 0.5], ["Li", "4g", 0, 0.3137, 0], ["Sb", "4h", 0, 0.1651, 0.5], ["Se", "4i", 0.2446, 0, 0.7578], ["Se", "8j", 0.2482, 0.3326, 0.7461]], "relaxed_in": "r²SCAN", "starting_structure": "a calculated one from the Alexandria database"}, "values": {"band_gap_eV": 0.0, "band_gap_with_spin_orbit_eV": 0.0}, "ground_state": {"method": "r²SCAN", "program": "dft", "energy_above_hull_meV_per_atom": 33, "band_gap_eV": 0.0, "band_gap_with_spin_orbit_eV": 0.0, "magnetic_order": "none"}, "notes_on_the_results": {"notes": ["When HSE06 is made self-consistent with spin–orbit coupling, there is still no gap."]}, "run_times": {"this_property": ["HSE06 single point with band energies (12 atoms, 4×4×4 k-mesh, bands at 8 k-points): 31 s on 16 vCPUs (Intel Xeon).", "r²SCAN+SOC single point with band energies (12 atoms, 5×5×5 k-mesh, with a search for the band edges over many further k-points): 42 s on 16 vCPUs (Intel Xeon).", "HSE06+SOC single point with band energies (12 atoms, 4×4×4 k-mesh, bands at 4 k-points): 8.4 min on 32 vCPUs (Intel Xeon).", "Together these used 4.8 vCPU-hours."]}}